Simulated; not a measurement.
{"material": "amorphous SiO₂/largely crystalline HfO₂ with an oxide layer of 75% Ta and 25% Pm", "family": "dipole layers between amorphous silica and largely crystalline hafnia", "design": {"dopant": "Pm", "codopant": "Ta", "share": 75}, "added_cations_1e14_per_cm2": {"Pm": 1.81, "Ta": 5.44}, "method": "Learned potentials made this structure. NEP89 quenched the two films, and PET-MAD relaxed them, and then, with every mass set to 25 u, melted the middle of the stack at 5000 K, held it at 3200 K for 4.5 ps, cooled it to 1400 K in 9 ps and then to 100 K, and relaxed it. r²SCAN in our DFT code at 500 eV (PAW, Γ point, dipole correction) then relaxed it for up to 12 steps, towards 0.12 eV/Å. Atoms tagged 0 stayed where the potentials put them, and those tagged 2 moved as one body. The undoped stacks' and crystalline oxides' values were calculated beforehand in our DFT code, with the same PAW files. A threshold shift is the vacuum step of a blank, which is the same stack with a layer of HfO₂, less this stack's. The learned potential is poor for open 4f shells, so it melted La in place of Pm, and only the DFT relaxation tells the two apart. There Pm is trivalent, with its 4f electrons held in the core, so their levels are left out of the gap.", "check_against_measurements": "This method missed its check: for six elements, differences between mean shifts were 0.32 V off, where 0.25 was allowed and predicting no change gives 0.44. That supports a large change's direction, and not its size. The other quantities are unchecked. No measured shift was compared for Pm.", "limits": "There is no silicon channel, gate metal or fixed charge, and the layer was put at the interface by hand. The potentials have no explicit long-range electrostatics. PET-MAD's energies favour large dipoles more than r²SCAN's do, so it probably exaggerates differences between layers. The slab's free faces can set its gap. The melt's height is fixed by an assumed volume for each oxide, which the added thickness mostly repeats.", "note": "This is one small glass. Its step scatters from glass to glass by 0.6 to 1.2 V, depending on the layer, so only the mean of many is a prediction. A state's shares are as our DFT code divides it among the atoms, and another division would give other shares.", "caution": "Some of these results are doubtful; see the notes after them.", "zero_of_the_shifts": "The blank only adds HfO₂ to HfO₂, which should shift nothing, yet its vacuum step lies 0.26 ± 0.05 V from that of the stack with no layer, for an unknown cause. So the zero of these shifts is unsure by about that much, and those from the blank were mostly more negative than the measured ones. This layer's mean shift is negative from the blank and positive from the stack with no layer, so the calculation doesn't show which way it moves a threshold.", "threshold_shift_of_all_cells_V": {"mean": -0.23, "standard_error": 0.068, "cells": 128, "mean_from_the_stack_with_no_layer": 0.035}, "r2SCAN": {"vacuum_step_hafnia_less_silica_eV": -1.941, "slab_gap_eV": 3.614, "highest_filled_state_shares": {"Si": 0.01, "O": 0.96, "Hf": 0.01, "Pm": 0.01, "Ta": 0.02}, "lowest_empty_state_shares": {"Si": 0.0, "O": 0.35, "Hf": 0.13, "Pm": 0.0, "Ta": 0.52}, "threshold_shift_V": 0.315, "largest_force_left_eV_per_angstrom": 0.083, "dopants": {"Pm": {"effective_coordination_number": 6.53, "oxygen_bond_angstrom": 2.414, "share_of_its_oxygens_on_Si": 0.25, "share_of_its_oxygens_on_Hf": 0.42}, "Ta": {"effective_coordination_number": 4.69, "oxygen_bond_angstrom": 1.92, "share_of_its_oxygens_on_Si": 0.43, "share_of_its_oxygens_on_Hf": 0.36}}, "Si_O_Si_bridges": 41, "oxygens_on_one_Si": 14, "O_O_bonds": 0}, "structure_from_the_learned_potentials": {"cell_angstrom": [10.5, 10.5, 30.0], "elements": "Si Si O O Si O O Si O Si Si Si O O O O Si Si O O O O Si O O O O O Si O Si O O O O O Si O Si O Si O O O O O O O O O Si O Si Si Si Si O Si O O O O O Si Si O O O O O O Si O O O O O O Hf O O O O O Hf O O Hf O Hf O O Hf O O O Hf Hf O Hf Hf O O Hf O O O O Hf Hf O Hf Hf Hf O O O O Hf O O O O O O O Hf O Hf Hf O O Hf O O O O Hf Hf Hf O Hf O O O Pm O O Ta Ta O O O Ta O O O O Ta O O Ta O Ta O O O Pm O O", "tags": "10011110111001011101001010100101101010011100011111101000111000010011101011221221211222222111112112122221121222212121111222111111212221212121112211111111111111111111111111", "positions_angstrom": [[8.259, 7.454, 13.544], [10.06, 7.42, 6.437], [2.42, 7.739, 7.575], [3.748, 8.074, 9.916], [10.464, 0.116, 16.55], [0.713, 3.294, 9.75], [6.499, 3.782, 10.836], [6.4, 3.985, 6.983], [7.293, 0.312, 11.199], [3.377, 0.893, 11.7], [1.674, 2.333, 16.406], [7.18, 6.887, 6.13], [9.618, 8.591, 7.488], [4.339, 10.137, 11.364], [2.889, 2.609, 8.499], [0.788, 9.302, 9.857], [0.793, 3.114, 11.395], [7.727, 3.867, 9.755], [6.654, 5.325, 6.04], [10.451, 4.366, 11.998], [2.307, 5.9, 5.779], [6.117, 7.909, 5.4], [4.936, 3.627, 11.346], [0.992, 3.598, 6.973], [2.246, 3.339, 12.07], [8.722, 7.001, 5.571], [0.305, 6.824, 10.984], [6.251, 1.048, 8.547], [8.091, 9.01, 7.853], [2.499, 0.625, 13.035], [3.432, 8.661, 8.425], [2.234, 0.96, 10.54], [4.502, 2.072, 11.543], [0.709, 1.144, 8.42], [9.253, 0.6, 14.046], [4.889, 4.062, 7.552], [9.713, 5.651, 11.409], [2.571, 5.163, 8.254], [4.986, 8.916, 6.025], [0.321, 9.246, 12.394], [1.57, 0.123, 9.346], [0.183, 1.731, 16.75], [0.806, 8.001, 5.532], [0.138, 6.085, 7.197], [6.625, 2.439, 6.402], [7.149, 2.263, 14.646], [8.247, 2.29, 9.704], [8.82, 6.272, 12.609], [0.183, 1.744, 12.063], [8.738, 5.038, 10.242], [4.697, 8.604, 11.13], [2.778, 10.134, 8.418], [0.016, 8.436, 10.989], [1.266, 2.675, 8.308], [3.678, 4.028, 8.619], [6.469, 0.862, 6.922], [4.15, 4.329, 10.115], [7.626, 9.181, 11.222], [8.945, 8.398, 10.658], [7.447, 4.266, 8.182], [7.717, 10.283, 6.866], [4.834, 8.659, 7.631], [3.55, 8.438, 5.338], [7.435, 0.883, 9.675], [1.484, 5.181, 7.028], [7.299, 7.582, 7.616], [0.891, 10.21, 15.264], [8.056, 9.922, 9.187], [0.464, 9.986, 18.011], [5.354, 0.035, 5.997], [6.266, 8.421, 10.734], [2.321, 7.546, 5.96], [0.111, 0.136, 20.572], [4.979, 9.472, 18.472], [3.643, 4.368, 24.611], [6.088, 7.862, 24.658], [5.072, 7.899, 20.7], [6.408, 6.11, 22.846], [7.525, 0.862, 23.126], [2.531, 8.008, 17.208], [3.687, 6.107, 22.65], [5.224, 2.563, 18.873], [2.484, 7.837, 20.869], [8.942, 9.61, 22.65], [7.526, 4.362, 23.132], [8.896, 7.863, 24.607], [3.642, 0.863, 24.602], [2.277, 7.86, 23.128], [6.084, 0.858, 24.651], [1.374, 4.085, 19.264], [7.98, 0.967, 20.91], [6.493, 9.705, 14.607], [8.93, 9.532, 20.568], [7.704, 7.861, 21.01], [8.89, 0.864, 24.603], [4.995, 4.433, 20.54], [1.278, 7.901, 18.805], [10.19, 6.11, 24.235], [2.498, 4.355, 20.974], [2.277, 4.362, 23.132], [4.942, 9.608, 24.23], [6.407, 2.612, 22.844], [1.162, 9.611, 22.848], [6.279, 4.392, 18.874], [2.529, 9.703, 19.118], [6.087, 4.357, 24.662], [4.142, 3.709, 15.25], [8.936, 2.616, 22.65], [4.939, 6.109, 24.238], [2.274, 0.862, 23.131], [3.686, 2.618, 22.652], [8.928, 6.188, 20.54], [7.528, 7.86, 23.132], [4.091, 2.55, 20.553], [1.158, 6.11, 22.841], [2.563, 2.418, 19.276], [10.284, 7.091, 17.652], [10.143, 7.86, 20.175], [8.94, 2.782, 20.498], [8.894, 4.368, 24.608], [3.69, 9.608, 22.646], [1.157, 2.611, 22.841], [2.565, 0.794, 21.032], [2.172, 5.998, 18.989], [2.629, 1.118, 17.048], [1.764, 3.762, 17.236], [3.481, 9.746, 17.064], [5.758, 4.602, 17.065], [10.189, 9.61, 24.237], [3.782, 6.176, 20.476], [0.838, 7.858, 24.658], [0.833, 0.862, 24.66], [4.939, 2.611, 24.237], [4.931, 6.329, 18.775], [0.837, 4.358, 24.658], [7.143, 7.794, 17.108], [3.646, 7.861, 24.6], [3.977, 9.563, 20.557], [10.188, 2.611, 24.235], [6.389, 7.864, 19.005], [7.722, 2.75, 18.926], [6.549, 0.991, 18.858], [6.413, 9.609, 22.838], [8.936, 6.112, 22.65], [1.748, 2.57, 14.806], [3.436, 5.606, 16.703], [2.24, 5.424, 14.476], [4.672, 4.341, 12.775], [5.244, 8.188, 14.323], [8.74, 6.991, 16.545], [10.182, 4.676, 20.16], [8.915, 10.278, 16.466], [9.202, 7.718, 14.843], [2.912, 3.904, 13.854], [7.783, 4.389, 21.037], [4.508, 7.91, 12.596], [4.713, 6.735, 15.281], [8.366, 5.292, 16.145], [1.355, 0.816, 19.403], [6.841, 6.932, 14.111], [7.561, 9.632, 19.128], [7.57, 0.584, 15.248], [5.155, 0.727, 20.562], [0.505, 0.364, 13.396], [6.588, 0.851, 16.926], [4.072, 9.347, 15.266], [0.104, 2.363, 19.387], [6.382, 4.437, 14.856], [7.623, 6.1, 19.034], [7.915, 8.828, 12.78]]}, "structure_after_r2SCAN": {"cell_angstrom": [10.5, 10.5, 30.0], "elements": "Si Si O O Si O O Si O Si Si Si O O O O Si Si O O O O Si O O O O O Si O Si O O O O O Si O Si O Si O O O O O O O O O Si O Si Si Si Si O Si O O O O O Si Si O O O O O O Si O O O O O O Hf O O O O O Hf O O Hf O Hf O O Hf O O O Hf Hf O Hf Hf O O Hf O O O O Hf Hf O Hf Hf Hf O O O O Hf O O O O O O O Hf O Hf Hf O O Hf O O O O Hf Hf Hf O Hf O O O Pm O O Ta Ta O O O Ta O O O O Ta O O Ta O Ta O O O Pm O O", "tags": "10011110111001011101001010100101101010011100011111101000111000010011101011221221211222222111112112122221121222212121111222111111212221212121112211111111111111111111111111", "positions_angstrom": [[8.186, 7.415, 13.48], [10.06, 7.42, 6.437], [2.42, 7.739, 7.575], [3.7, 8.064, 9.916], [10.343, 0.173, 16.425], [0.704, 3.312, 9.735], [6.5, 3.71, 10.812], [6.4, 3.985, 6.983], [7.277, 0.305, 11.184], [3.344, 0.87, 11.71], [1.577, 2.39, 16.3], [7.18, 6.887, 6.13], [9.618, 8.591, 7.488], [4.307, 10.107, 11.412], [2.889, 2.609, 8.499], [0.756, 9.289, 9.821], [0.777, 3.126, 11.371], [7.73, 3.838, 9.739], [6.654, 5.325, 6.04], [10.429, 4.358, 12.007], [2.307, 5.9, 5.779], [6.117, 7.909, 5.4], [4.942, 3.591, 11.338], [0.992, 3.598, 6.973], [2.235, 3.349, 12.027], [8.722, 7.001, 5.571], [0.289, 6.804, 10.961], [6.251, 1.048, 8.547], [8.091, 9.01, 7.853], [2.431, 0.611, 13.025], [3.432, 8.661, 8.425], [2.222, 0.936, 10.533], [4.472, 2.049, 11.565], [0.709, 1.144, 8.42], [9.17, 0.626, 13.956], [4.889, 4.062, 7.552], [9.7, 5.634, 11.384], [2.571, 5.163, 8.254], [4.986, 8.916, 6.025], [0.234, 9.236, 12.337], [1.558, 0.11, 9.334], [0.079, 1.786, 16.625], [0.806, 8.001, 5.532], [0.138, 6.085, 7.197], [6.625, 2.439, 6.402], [7.026, 2.335, 14.57], [8.28, 2.272, 9.673], [8.769, 6.246, 12.555], [0.153, 1.744, 11.992], [8.74, 5.008, 10.22], [4.673, 8.588, 11.106], [2.778, 10.134, 8.418], [-0.024, 8.411, 10.934], [1.266, 2.675, 8.308], [3.678, 4.028, 8.619], [6.469, 0.862, 6.922], [4.155, 4.307, 10.117], [7.581, 9.162, 11.143], [8.902, 8.343, 10.615], [7.447, 4.266, 8.182], [7.717, 10.283, 6.866], [4.834, 8.659, 7.631], [3.55, 8.438, 5.338], [7.436, 0.886, 9.668], [1.484, 5.181, 7.028], [7.299, 7.582, 7.616], [0.806, 10.223, 15.186], [8.062, 9.921, 9.191], [0.331, 10.024, 17.876], [5.354, 0.035, 5.997], [6.216, 8.442, 10.614], [2.321, 7.546, 5.96], [-0.078, 0.149, 20.434], [4.794, 9.493, 18.325], [3.443, 4.403, 24.48], [5.889, 7.897, 24.528], [4.886, 7.924, 20.573], [6.208, 6.145, 22.716], [7.325, 0.897, 22.996], [2.386, 7.995, 17.093], [3.488, 6.142, 22.52], [5.062, 2.59, 18.777], [2.289, 7.863, 20.74], [8.742, 9.645, 22.519], [7.326, 4.396, 23.002], [8.696, 7.897, 24.477], [3.442, 0.898, 24.471], [2.077, 7.894, 22.998], [5.884, 0.893, 24.521], [1.194, 4.124, 19.136], [7.791, 1.008, 20.768], [6.413, 9.733, 14.518], [8.737, 9.553, 20.438], [7.516, 7.891, 20.89], [8.69, 0.899, 24.472], [4.788, 4.468, 20.421], [1.12, 7.905, 18.667], [9.99, 6.145, 24.105], [2.286, 4.393, 20.853], [2.077, 4.396, 23.002], [4.742, 9.643, 24.1], [6.207, 2.647, 22.714], [0.962, 9.646, 22.718], [6.116, 4.424, 18.788], [2.361, 9.733, 18.993], [5.887, 4.392, 24.532], [4.061, 3.737, 15.227], [8.736, 2.65, 22.52], [4.739, 6.144, 24.108], [2.074, 0.897, 23.0], [3.487, 2.653, 22.521], [8.743, 6.233, 20.408], [7.328, 7.895, 23.002], [3.905, 2.568, 20.426], [0.958, 6.144, 22.711], [2.382, 2.446, 19.154], [10.108, 7.098, 17.554], [9.952, 7.895, 20.039], [8.758, 2.831, 20.357], [8.694, 4.403, 24.478], [3.49, 9.643, 22.515], [0.957, 2.646, 22.71], [2.374, 0.821, 20.909], [2.027, 6.013, 18.842], [2.517, 1.168, 16.923], [1.67, 3.82, 17.122], [3.288, 9.757, 16.915], [5.605, 4.64, 16.989], [9.989, 9.644, 24.107], [3.602, 6.21, 20.341], [0.639, 7.893, 24.528], [0.633, 0.897, 24.529], [4.739, 2.646, 24.107], [4.742, 6.361, 18.641], [0.637, 4.393, 24.528], [6.981, 7.818, 16.961], [3.446, 7.896, 24.47], [3.8, 9.587, 20.427], [9.988, 2.646, 24.105], [6.194, 7.9, 18.834], [7.567, 2.794, 18.786], [6.39, 1.026, 18.74], [6.213, 9.644, 22.708], [8.736, 6.147, 22.519], [1.669, 2.643, 14.708], [3.337, 5.614, 16.618], [2.206, 5.481, 14.436], [4.703, 4.332, 12.767], [5.201, 8.176, 14.287], [8.581, 6.972, 16.434], [9.98, 4.712, 20.003], [8.79, 10.345, 16.369], [9.136, 7.715, 14.767], [2.876, 3.96, 13.804], [7.582, 4.426, 20.902], [4.525, 7.837, 12.548], [4.658, 6.75, 15.276], [8.215, 5.271, 16.034], [1.174, 0.834, 19.277], [6.794, 6.866, 14.092], [7.369, 9.656, 19.006], [7.461, 0.646, 15.139], [4.966, 0.746, 20.443], [0.428, 0.356, 13.313], [6.469, 0.888, 16.815], [3.99, 9.345, 15.17], [-0.064, 2.397, 19.278], [6.252, 4.465, 14.837], [7.448, 6.14, 18.901], [7.789, 8.763, 12.704]]}, "notes_on_the_results": {"known_limit": "Where our DFT code holds a lanthanide's 4f shell in the core, it uses pslibrary's PAW files with an added f projector. That projector was set by agreement with VASP, so a repeat in VASP isn't wholly independent. "}, "run_times": ["melt and quench of 2 cells with the learned potential PET-MAD, 64 runs (170 atoms): 2,063 to 6,745 s each on 4 vCPUs (AMD EPYC, Intel Xeon).", "r²SCAN relaxation in our DFT code, 128 runs (170 atoms): 132 to 729 s each on 16 vCPUs (AMD EPYC, Intel Xeon).", "HSE06 single point in our DFT code, 4 runs (170 atoms): 686 to 1,830 s each on 16 vCPUs (AMD EPYC, Intel Xeon)."]}